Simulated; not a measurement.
{"step": "MoBr4* → MoBr3* + Br*", "covered_by": "Si*, 21 in the cell, or 16.9 a nm²", "face": "tetragonal MoSi₂(112)", "about": "Part of a network of reactions for the thermal atomic layer deposition of MoSi2 on itself. The slab was cut from the crystal at rev-vdW-DF2's lattice (a = 3.215, c = 7.867 Å), and is 8.3 Å thick, with its lowest 57% of atoms held and Si outermost. In rev-vdW-DF2 it had the lowest surface energy of 19 endings of 9 low-index faces that aren't polar, each in its smallest cell, at chemical potentials midway between those of the film's equilibria with its two neighbouring solids. In rev-vdW-DF2's tests of this slab with Cl, CO and an adatom, a finer k-mesh than the energies' moved an energy of adsorption by up to 0.02 eV (1.8%), a wider cell (where the site was the same) by 0.03 eV (2.3%), and more held layers by 0.09 eV (7.4%), where the percentages are of those energies' mean size. Its outer atoms shift off their symmetric places, in patterns that lie within 0.02 eV a cell of one another. The film is taken to be this form of the crystal, though it may grow in another, or be amorphous.", "method": "Plane-wave PAW DFT in our DFT code. rev-vdW-DF2 made the structures and vibrations, from starts that learned potentials proposed, and r²SCAN+rVV10, optB88-vdW and RPBE are single points on those structures. optB88-vdW is close kin to rev-vdW-DF2, so their agreement shows little. RPBE has no dispersion, so it binds large fragments too weakly, to the slab and to each other. A star marks what is adsorbed. Energies are electronic, with no zero-point energy unless they say so. PET-MAD ran with D3 dispersion. The slab is Mo24Si60, with its lowest 48 atoms held, in a cell of 1.24 nm² by 27.5 Å, with a dipole correction. Its k-mesh is 2×2 shifted for structures and 3×3 for energies, which are extrapolated from a Gaussian smearing of 0.2 eV. Each energy had a search for lower electronic states. rev-vdW-DF2's also tested for a magnet, and the other methods have spin only where it found one. In a bond or a structure the slab's atoms are marked (s) and the layer's (l), and z is from the slab's highest atom under the layer alone. Atoms count as bonded within 1.22 times the sum of their covalent radii plus 0.1 Å, and hollows of different stacking aren't told apart. Wavenumbers are with the slab held still, so by the reduced mass the stretch of a bond to one of its atoms is too low, by up to about half where that atom is much the lighter. The layer is held still too, so the stretch of a heavy atom's bond to one of its light atoms can be several times too low. The layer serves as the surface. Its atoms stay near their places in the lowest arrangement found in which all touch the slab, and none of the slab's moves by over about 1.8 Å. Each energy is taken against that layer alone. Whatever the equation names is added to the whole layer. Whether such a layer would form, or last at a process's temperature, isn't tested here. Each reactant and product is at its lowest found, in a cell of its own with the whole layer.", "the_layer_alone_in_rev-vdW-DF2": {"copies_by_their_bonds": {"Si to 1 Si": 10, "Si to 1 Mo and 2 Si": 5, "Si to 1 Mo and 3 Si": 2, "no bond to the slab": 2, "Si to 1 Mo and 1 Si": 1, "Si to 1 Mo and 4 Si": 1}, "contacts_of_bonding_length_between_copies": {"Si–Si": 33}, "it_rebuilds_the_face": "It moves atoms of the slab by up to about 1.6 Å."}, "search": "The learned potential PET-MAD began 18 scans and 40 guesses with the bonds half made, and refined the lowest. DFT tried 2 of its lowest paths, and a lower one may exist. Moves between sites are taken to be faster than the step.", "known_errors": ["Against 15 barriers of small molecules on Ru, Rh, Ir and NiAl, derived from measurements (three are those of functionals that match molecular beams, one of them RPBE), the mean absolute error was 0.41 eV (46% of the mean size) in rev-vdW-DF2, 0.50 (55%) in r²SCAN+rVV10, 0.35 (39%) in optB88-vdW and 0.16 (18%) in RPBE. On average rev-vdW-DF2 put the 7 from the gas 0.56 eV (77%) too low, the 5 splittings on the surface 0.29 eV (31%) too low and the 3 recombinations 0.28 eV (22%) too high. In rev-vdW-DF2, 29 differences between them of over 0.2 eV (0.87 on average) were 58% off, and 86% had the right sign. So rev-vdW-DF2 missed our pass mark (0.2 eV and 25%, with differences under 50% off and 85% right in sign). RPBE met it. Trends between faces are barely tested. No measured case had a halogen, a precursor or a large ligand, or was on Mo or a silicide.", "In all 26 whole reactions that were checked against tabulated enthalpies (of metal halides, carbonyls and RuO₄), all four methods put the way from the gaseous precursor to the film too far uphill, by a mean 1.6 to 1.9 eV a molecule (47% to 57% of the mean size). Their spread doesn't show this error, and how it's shared among the steps is unknown.", "That check is of clean faces. Among spectators only two values were checked, water's binding among O on Ru and CO's barrier to burning among O on Rh (with 0.44 of a layer, against the measured 0.5), and the mean absolute error was 0.18 eV (20% of the mean size) in rev-vdW-DF2, 0.33 (37%) in r²SCAN+rVV10, 0.18 (21%) in optB88-vdW and 0.27 (30%) in RPBE. These are too few for a pass.", "A lower arrangement may exist. A fragment that is no step's reactant has seldom had such a start.", "Of 161 random states and tops on covered faces, a search twice as long from another seed found one lower by over 0.1 eV for 29 (18%), by 1.12 eV at most, and only a higher one for 25. It found one for 1 of the 2 that had none.", "In 14 random cases with no spin in the narrower cells, VASP's r²SCAN+rVV10 gave the saddles' heights over their two ends within 0.008 eV of this program's on average (1.0% of their mean size), and 0.04 eV at worst."], "outcome": "The top is a saddle that was converged on DFT's forces, with a negative curvature along its mode. DFT relaxations from its two sides gave the structures before and after it. Those could stop at 0.05 eV/Å, so either may be a shelf and no true minimum.", "top_above_the_reactants_eV": {"covered": {"rev-vdW-DF2": 0.21, "r²SCAN+rVV10": 0.17, "optB88-vdW": 0.17, "RPBE": 0.03, "range": "0.18 eV, 124% of their mean size (0.04 eV without RPBE)"}}, "top_above_the_free_molecule_eV": {"covered": {"rev-vdW-DF2": -2.91, "r²SCAN+rVV10": -3.01, "optB88-vdW": -2.95, "RPBE": -1.1, "range": "1.91 eV, 77% of their mean size (0.10 eV without RPBE)", "signs": "agree"}, "clean": {"rev-vdW-DF2": -2.93, "r²SCAN+rVV10": -2.98, "optB88-vdW": -2.93, "RPBE": -1.41}}, "rise_of_the_top_from_the_clean_face_eV": {"rev-vdW-DF2": 0.02, "r²SCAN+rVV10": -0.04, "optB88-vdW": -0.03, "RPBE": 0.31, "range": "0.35 eV, of values near zero (0.06 eV without RPBE)", "signs": "differ, but only by RPBE's"}, "rates": {"about": "By transition-state theory, at kT/h over the highest in free energy of the top and the two sides, with no tunnelling, diffusion or count of equivalent paths. Where two fragments meet, a constant is per site, and is to be multiplied by both coverages. The adsorbate's atoms vibrate harmonically on a rigid slab, with imaginary modes and those under 50 cm⁻¹ raised to that, which understates the entropy of what is loosely bound. They leave out the layer's own vibrations and the entropy of its arrangements. The products apart have no energy here, so no rise to them is counted.", "°C": [200, 300, 400], "forward": {"rev-vdW-DF2_zero_point_change_to_the_top_eV": -0.01, "rev-vdW-DF2_prefactor_over_the_top_at_300_°C_per_s": "3.5e+12", "log10_rate_constant_per_s": {"rev-vdW-DF2": [10.4, 10.8, 11.0], "r²SCAN+rVV10": [10.8, 11.2, 11.4], "optB88-vdW": [10.9, 11.2, 11.4], "RPBE": [12.3, 12.4, 12.4], "range": [1.9, 1.6, 1.4], "range_without_RPBE": [0.5, 0.4, 0.4]}}, "from_the_gas": {"about": "Of an ideal gas that is trapped at every collision, and then either leaves or takes this step, on 15 sites a nm².", "collisions_per_site_and_s_at_10_Pa": [4000.0, 3600.0, 3300.0], "log10_chance_per_collision": {"rev-vdW-DF2": [0.0, 0.0, 0.0], "r²SCAN+rVV10": [0.0, 0.0, 0.0], "optB88-vdW": [0.0, 0.0, 0.0], "RPBE": [0.0, 0.0, 0.0], "range": [0.0, 0.0, 0.0], "range_without_RPBE": [0.0, 0.0, 0.0]}}}, "in_rev-vdW-DF2": {"apart": {"MoBr4*": "Mo to 3 Si; Br to 1 Si (×2)"}, "along_the_path": {"before": {"eV_against_the_top_on_the_structures_mesh": -0.22, "parting_Mo1–Br5_Å": 2.52, "bonded": "Mo to 3 Si; Br to 1 Si (×2)"}, "top": {"eV_against_the_top_on_the_structures_mesh": 0.0, "parting_Mo1–Br5_Å": 3.5, "bonded": "Mo to 3 Si; Br to 1 Si (×2)"}, "after": {"eV_against_the_top_on_the_structures_mesh": 0.0, "parting_Mo1–Br5_Å": 3.81, "bonded": "Mo to 3 Si; Br to 1 Si (×2)"}}, "at_the_top": {"bonds_to_the_slab_Å": {"Mo1–Si(l)": [2.48, 2.5, 2.56], "Br3–Si(l)": [2.5], "Br5–Si(l)": [2.33]}, "own_bonds_Å": {"Mo1–Br2": 2.54, "Mo1–Br3": 2.69, "Mo1–Br4": 2.59}, "bader_charge_e": -1.28, "bader_charges_e": {"Mo1": 0.79, "Br2": -0.46, "Br3": -0.52, "Br4": -0.5, "Br5": -0.61}, "work_function_eV": {"the_layer_alone": 4.59, "with_it": 5.08}, "moment_of_the_cell_μB": 1.5, "wavenumbers_cm-1": "19 37 43 46 52 68 84 90 105 121 127 170 189 199 220", "structure_Å": "Mo1 0.00 0.00 3.17; Br2 0.78 2.08 4.40; Br3 -0.51 -2.64 3.35; Br4 -2.37 0.45 4.11; Br5 2.60 -1.54 4.93; Si(l) -0.38 1.95 1.70; Si(l) -1.13 -0.24 0.89; Si(l) 2.12 0.14 1.86; Si(l) -2.59 -3.04 2.00; Si(l) 3.06 -1.91 2.68"}}, "doubts": ["Some of these results are doubtful; see the notes after them."], "notes_on_the_results": {"doubts": ["MoBr4* moves distant atoms of the slab or the layer by up to 0.58 Å, so its energy may include a change of the face itself.", "In rev-vdW-DF2 1 of 4 starts of MoBr4* didn't stay as they were. The lowest of those became MoBr3* + Br*, 0.09 eV above the given state, which may be short-lived.", "On a rigid slab the saddle has no imaginary mode, so its lowest one is left out of the rates.", "The top moves distant atoms of the slab or the layer by up to 0.6 Å, so its energy may include a change of the face itself.", "The top is taken against the reactant's rearranged layer too."]}, "run_times": ["a search for a fragment's layers with the learned potential PET-MAD (113 atoms): 2,237 s on 16 vCPUs (AMD EPYC).", "anneals by molecular dynamics, and relaxations with a learned potential, and not DFT (105 atoms): 147 s on one shared H100.", "relaxations with a learned potential, and not DFT (105 atoms): 1 s on one shared H100.", "rev-vdW-DF2 relaxation of a slab in our DFT code, 5 runs (105 atoms): 83 to 299 s each on 16 vCPUs (AMD EPYC, Intel Xeon).", "rev-vdW-DF2 single point on a slab in our DFT code, with a search for lower electronic states, 5 runs (105 atoms): 18 to 253 s each on 16 vCPUs (AMD EPYC).", "a search for a fragment's poses with the learned potential PET-MAD (110 atoms): 943 s on 16 vCPUs (Intel Xeon).", "a search for a step's saddles with the learned potential PET-MAD (110 atoms): 1,367 s on 16 vCPUs (AMD EPYC).", "rev-vdW-DF2 search for a saddle and its ends in our DFT code, with the learned potential PET-MAD choosing the steps (110 atoms): 1,144 s on 16 vCPUs (AMD EPYC).", "r²SCAN+rVV10 single point on a slab in our DFT code, with a search for lower electronic states, 2 runs (105 atoms): 98 to 304 s each on 16 vCPUs (AMD EPYC, Intel Xeon).", "optB88-vdW single point on a slab in our DFT code, with a search for lower electronic states, 2 runs (105 atoms): 37 to 70 s each on 16 vCPUs (AMD EPYC, Intel Xeon).", "RPBE single point on a slab in our DFT code, with a search for lower electronic states, 2 runs (105 atoms): 28 to 45 s each on 16 vCPUs (AMD EPYC, Intel Xeon).", "rev-vdW-DF2 single point on a slab in our DFT code, with a search for lower electronic states (110 atoms): 618 s on 32 vCPUs (Intel Xeon).", "r²SCAN+rVV10 single point on a slab in our DFT code, with a search for lower electronic states (110 atoms): 231 s on 32 vCPUs (Intel Xeon).", "optB88-vdW single point on a slab in our DFT code, with a search for lower electronic states (110 atoms): 418 s on 32 vCPUs (Intel Xeon).", "RPBE single point on a slab in our DFT code, with a search for lower electronic states (110 atoms): 394 s on 32 vCPUs (Intel Xeon).", "rev-vdW-DF2 force constants of an adsorbate by finite differences in our DFT code (110 atoms): 1,414 s on 16 vCPUs (Intel Xeon)."]}